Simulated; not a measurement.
{"formula": "Na2SmSbS4", "space_group": "P2/m", "property": "effective masses", "method": {"name": "r²SCAN without spin–orbit coupling or phonons, as the bare bands' conductivity masses, averaged over each edge's carriers at 300 K", "program": "Our DFT code and BoltzTraP2 26.3.1", "known_error": "We have no test with 4f electrons in the core, and in our tests against HSE06 with spin–orbit coupling, r²SCAN's mean masses were 8% off for the electrons of 12 semiconductors and 13% off for the holes of nine, which were mostly too light."}, "notes": ["A carrier's mass is the harmonic mean over directions.", "The distance to the next band is the least at one k-point, among the states within 0.1 eV of the edge.", "Spin–orbit coupling on its heavy atoms can change the masses markedly.", "Real 4f levels, which are left out, can lie within the gap, and then take the place of a band edge.", "Coordinates of k are in the reciprocal axes of the conventional cell.", "The remaining notes are on the crystal's structure and ground state.", "Sm is calculated as trivalent, with its 4f electrons held in the core, so their moment and levels are left out. Its PAW file is pslibrary's, regenerated with an added f projector that was set by agreement with VASP.", "Sm's empty 4f level may really lie below the conduction band, and narrow the gap.", "The gap in r²SCAN is typically 20 to 30% too narrow, by our tests.", "The ground state's values with spin–orbit coupling are our DFT code's without it, plus the changes that VASP finds in r²SCAN, since our DFT code can't add it with our PAW files that hold 4f electrons in the core."], "values": {"electron_mass_mₑ": 0.4, "electron_masses_by_direction_mₑ": {"along b": 0.2, "at 2° from a": 0.64, "at 2° from the normal to the ab plane": 1.0}, "electron_density_of_states_mass_mₑ": 0.73, "effective_density_of_conduction_states_at_300_K_per_cm3": 1.6e+19, "conduction_bottom_at": "zone-boundary point k = (0.5, 0, 0)", "distance_to_the_next_conduction_band_eV": 0.54, "hole_mass_mₑ": 0.54, "hole_masses_by_direction_mₑ": {"at 8° from a": 0.24, "at 8° from the normal to the ab plane": 1.3, "along b": 1.6}, "hole_density_of_states_mass_mₑ": 0.74, "effective_density_of_valence_states_at_300_K_per_cm3": 1.6e+19, "valence_top_at": "zone-boundary point k = (0, 0.5, 0)", "distance_to_the_next_valence_band_eV": 1.39}, "structure": {"cell": {"a": 6.988, "b": 4.015, "c": 7.027, "beta": 109.22}, "sites": [["Na", "1a", 0, 0, 0], ["Na", "1e", 0.5, 0.5, 0], ["Sm", "1f", 0, 0.5, 0.5], ["Sb", "1g", 0.5, 0, 0.5], ["S", "2m", 0.2481, 0, 0.7318], ["S", "2n", 0.2586, 0.5, 0.268]], "relaxed_in": "r²SCAN", "starting_structure": "a calculated one from the Alexandria database"}, "ground_state": {"method": "r²SCAN", "program": "our DFT code", "energy_above_hull_meV_per_atom": 30, "magnetic_order_without_4f_moments": "none"}, "run_times": {"this_property": ["Our DFT code, r²SCAN single point with band energies, 2 runs (8 atoms, 54 k-points): 8 s (bands at 14 k-points) and 10 s (bands at 78 k-points) on 4 vCPUs (Intel Xeon).", "Our DFT code, r²SCAN single point with band energies, 4 runs (8 atoms, 54 k-points): from 5 s (bands at 285 k-points) to 11 s (bands at 320 k-points) on 16 vCPUs, summing to 29 s.", "BoltzTraP2, band interpolation and Boltzmann transport (8 atoms, 3 bands, 594 irreducible k-points): 34 s on 4 vCPUs (AMD EPYC).", "Together these used 11 vCPU-minutes."]}}